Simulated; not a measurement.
{"formula": "MgPd3Au2", "space_group": "Cmmm", "property": "Bader charges", "method": {"name": "r²SCAN, with Bader's analysis of the density", "program": "our DFT code", "known_error": "In our tests on over 100 crystals, our DFT code's and VASP's mean charges of an element differed by 0.01 e in the median, and by about 0.3 e at most, in perchlorates, where our DFT code's match a calculation with all the electrons."}, "notes": ["Sites are numbered by element in the order of the structure's list, and are given only where an element's atoms differ by 0.05 e or more.", "A Bader charge is not an oxidation state: in a salt it's usually smaller, and in an alloy it also counts how the atoms share the space.", "Our own script averages the atoms' charges, and gives any maximum of the density on a bond between two like atoms of a non-metal or metalloid to those atoms.", "Electrons between the atoms, as in an electride, count as an atom's unless the density has a maximum there.", "The values leave out spin–orbit coupling."], "caution": "The crystal's structure or ground state is in some doubt; see the notes after the results.", "values": {"mean_charges_e": {"Mg": 1.6, "Pd": -0.38, "Au": -0.23}, "charges_of_unlike_sites_e": {"Pd1": -0.24, "Pd2": -0.45, "Au1": -0.59, "Au2": -0.12, "Au3": -0.11}, "mean_basin_volumes_Å3": {"Mg": 5.4, "Pd": 18.0, "Au": 18.2}}, "structure": {"cell": {"a": 4.154, "b": 12.465, "c": 7.401}, "sites": [["Mg", "4i", 0, 0.159, 0], ["Pd", "4k", 0, 0, 0.25], ["Pd", "8n", 0, 0.33, 0.2371], ["Au", "2b", 0.5, 0, 0], ["Au", "2c", 0.5, 0, 0.5], ["Au", "4j", 0, 0.1685, 0.5]], "relaxed_in": "r²SCAN", "starting_structure": "a calculated one from the Alexandria database"}, "ground_state": {"method": "r²SCAN", "program": "our DFT code", "energy_above_hull_meV_per_atom": 44, "magnetic_order": "none"}, "notes_on_the_results": {"notes": ["The remaining notes are on the crystal's structure and ground state.", "The crystal lies 44 meV per atom above another structure of this formula, one built by analogy with a form of Pd₃Au₂Cd, in space group Cmmm too but with its atoms arranged differently."]}, "run_times": {"this_property": ["Our DFT code, r²SCAN single point with Bader charges (12 atoms, 480 k-points): 22 s on 16 vCPUs (Intel Xeon)."]}}